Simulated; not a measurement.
{"formula": "ZnIn2TeSe3", "space_group": "P1", "property": "orbital make-up of the electronic states", "method": {"name": "r²SCAN+rVV10, with Löwdin's projections of the states", "program": "our DFT code", "known_error": "In our tests on 61 crystals, our DFT code and VASP agreed within 0.05 eV on a centre and 1 point on a share nine times in ten, but another choice of orbitals often changes a share by 10 to 60% of itself, and typically moves a centre by 0.1 eV, or by 0.3 for an early metal's d and 0.7 for a metal's p."}, "notes": ["Our DFT code projects the states on free atoms' orbitals, made orthogonal by Löwdin's method, and our own script averages over energy, so counts and shares are approximate.", "A shell's centre is the mean energy of the middle 80% of its filled states, over all its element's atoms, and its marks are the means around their 10% and 90% points. Its count includes its share of the bonds, so a formally empty shell has one too.", "In our tests against measurement (in arXiv:1505.05245 and arXiv:2007.11150), r²SCAN put the d states of Zn and Cd 1.6 to 3.2 eV too high.", "Energies are from the valence-band top, and states are counted down to −17 eV. A shell may have gaps between its marks, so its centre is a mean and needn't be a level. Weight in a distant band can pull a mark far out, and the centre too.", "The shares of the highest filled and the lowest empty state are means over any states that are degenerate with them. Those within 0.3 eV can differ, since a flatter band nearby can outweigh that state.", "The rest of the states lies in shells that aren't named, such as most elements' outer s, or in no orbital, as between the atoms. Most metals' empty p shells aren't projected on, so their neighbours' counts and shares take in part of that weight.", "These states are calculated without spin–orbit coupling, which would split In 5p, Se 4p and Te 5p.", "The remaining notes are on the crystal's structure and ground state.", "The gap in r²SCAN+rVV10 is typically 20 to 30% too narrow, by our tests."], "structure": {"cell": {"a": 5.817, "b": 5.836, "c": 7.105, "alpha": 113.3, "beta": 113.18, "gamma": 90.82}, "sites": [["Zn", "1a", 0, 0, 0], ["In", "1a", 0.2588, 0.7745, 0.5139], ["In", "1a", 0.4881, 0.5154, 0.0026], ["Te", "1a", 0.8619, 0.3536, 0.2822], ["Se", "1a", 0.0892, 0.1414, 0.7466], ["Se", "1a", 0.385, 0.9214, 0.26], ["Se", "1a", 0.6464, 0.6243, 0.7455]], "relaxed_in": "r²SCAN+rVV10", "starting_structure": "a calculated one from the Open Quantum Materials Database"}, "values": {"filled_shells": {"Zn 3d": {"electrons_per_atom": 10.0, "centre_eV": -6.65, "lower_mark_eV": -6.8, "upper_mark_eV": -6.4}, "In 5s": {"electrons_per_atom": 1.0, "centre_eV": -6.04, "lower_mark_eV": -12.3, "upper_mark_eV": -3.7}, "In 5p": {"electrons_per_atom": 1.6, "centre_eV": null, "lower_mark_eV": null, "upper_mark_eV": -1.5}, "Te 5s": {"electrons_per_atom": 1.8, "centre_eV": -10.65, "lower_mark_eV": -11.1, "upper_mark_eV": -6.5}, "Te 5p": {"electrons_per_atom": 4.5, "centre_eV": -2.07, "lower_mark_eV": -5.0, "upper_mark_eV": -0.5}, "Se 4p": {"electrons_per_atom": 4.7, "centre_eV": -2.52, "lower_mark_eV": -5.3, "upper_mark_eV": -0.9}}, "shares_within_0.3_eV_of_the_valence_band_top_percent": {"Se 4p": 47, "Te 5p": 44, "In 5p": 3, "Te 5s": 1, "Zn 3d": 1, "the rest": 3}, "shares_within_0.3_eV_of_the_conduction_band_bottom_percent": {"In 5s": 34, "Se 4p": 26, "Te 5p": 8, "Te 5s": 3, "In 5p": 3, "the rest": 26}, "shares_of_the_highest_filled_state_percent": {"Se 4p": 48, "Te 5p": 44, "In 5p": 2, "Zn 3d": 1, "Te 5s": 1, "the rest": 3}, "shares_of_the_lowest_empty_state_percent": {"In 5s": 36, "Se 4p": 23, "Te 5p": 7, "Te 5s": 4, "In 5p": 1, "the rest": 29}}, "ground_state": {"method": "r²SCAN+rVV10", "program": "our DFT code", "energy_above_hull_meV_per_atom": 9, "magnetic_order": "none"}, "notes_on_the_results": {"notes": ["Part of In 5p lies far down, among the s bands, which pull its lower mark down to −12.7 eV, and can pull its centre too, which comes out at −5.05 eV, so neither is given as a value."]}, "run_times": {"this_property": ["Our DFT code, r²SCAN+rVV10 single point with density of states (7 atoms, 5×5×5 k-mesh, 1,210-point k-mesh for the density of states): 72 s on 16 vCPUs (AMD EPYC)."]}}